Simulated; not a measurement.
{"formula": "Hf", "space_group": "Im-3m", "property": "lattice thermal conductivity", "of": {"temperature_K": 300}, "method": {"name": "harmonic phonons by finite displacements in r²SCAN", "program": "Our DFT code for the forces and phonopy 4.13 for the interpolation, with our own scripts for the force constants and sums", "known_error": "In our tests of r²SCAN, 11 of 136 crystals with a measured structure had an imaginary mode, and in 7 crystals whose lowest mode was at 20i to 73i cm⁻¹, VASP's lay within 9 cm⁻¹ of it."}, "notes": ["The electrons are smeared by 0.15 eV, which weakens any anomaly that comes from the Fermi surface.", "In a metal an imaginary mode can depend on the functional: in our test on a compound without moments, one of about 70i cm⁻¹ in r²SCAN was a real 75 in PBEsol.", "The k-points can move a metal's low modes far: in our tests a denser mesh raised one by half in one metal, and made a large imaginary one real in another.", "The values leave out spin–orbit coupling.", "The remaining notes are on the crystal's structure and ground state.", "A real form can lie above another if it is made at high pressure or temperature. DFT can also misrank two forms, as r²SCAN puts rutile above anatase, and hcp Co above bcc."], "caution": "Some of these results are doubtful; see the notes after them.", "structure": {"cell": {"a": 3.539}, "sites": [["Hf", "2a", 0, 0, 0]], "relaxed_in": "r²SCAN", "starting_structure": "a calculated one from the Materials Project"}, "values": {"conductivity_W_per_m_K": null}, "ground_state": {"method": "r²SCAN", "program": "our DFT code", "energy_above_hull_meV_per_atom": 208, "magnetic_order": "none"}, "notes_on_the_results": {"notes": ["No conductivity was calculated, since the Boltzmann equation needs every phonon to be real.", "The imaginary modes weren't calculated again with more k-points, although too few can make one where the bands are steep.", "There are imaginary modes at 4 of the 8 wavevectors that were calculated. The lowest calculated mode is 103i cm⁻¹ at N. It moves the atoms mostly across the wavevector. So the crystal, as calculated, would distort at 0 K, unless zero-point motion prevents it. Heat can make such a structure stable, which harmonic phonons can't show.", "The remaining notes are on the crystal's structure and ground state.", "Another structure of this formula, a measured one (COD 1539076) in space group P6_3/mmc, lies 208 meV per atom below the crystal."]}, "run_times": {"this_property": ["Our DFT code, r²SCAN single point, 4 runs: from 5 s (1 atom, 24×24×24 k-mesh) to 31 s (2 atoms, 6,912 k-points) on 4 vCPUs (AMD EPYC), summing to 49 s.", "Our DFT code, r²SCAN single point, 7 runs: from 23 s (2 atoms, 6,912 k-points) to 74 s (4 atoms, 3,456 k-points) on 16 vCPUs (AMD EPYC), summing to 5.7 min.", "phonopy, phonon spectrum and thermal properties from given force constants (1 atom): 2 s on 4 vCPUs (Intel Xeon).", "phonopy, phonon density of states from given force constants (1 atom): 2 s on 4 vCPUs (Intel Xeon).", "Together these used 95 vCPU-minutes."]}}